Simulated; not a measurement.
{"formula": "Li2ThTe3", "space_group": "C2/m", "property": "spin–orbit splittings at the band edges", "method": {"name": "r²SCAN with spin–orbit coupling", "program": "dft", "known_error": "In our tests on 11 semiconductors with no atom heavier than tellurium, r²SCAN's split-off energies were typically 5% under the measured ones (in Carrier and Wei, arXiv:cond-mat/0403409), while its gaps are usually too narrow, and its spin splittings have had only one test against measurement (Sakano et al., arXiv:1205.3005)."}, "notes": ["The bands, and so the gap, were made self-consistent with spin–orbit coupling, with no atom moved.", "The crystal has an inversion, which with time reversal keeps every level twofold, so no band's spins are split.", "Coordinates of k are in the reciprocal axes of the conventional cell.", "The remaining notes are on the crystal's structure and ground state.", "The gap in r²SCAN+rVV10 is typically 20 to 30% too narrow, by our tests.", "With spin–orbit coupling a gap in r²SCAN+rVV10 is usually too narrow, so it needn't be nearer the real one than the gap without."], "structure": {"cell": {"a": 7.617, "b": 13.203, "c": 7.439, "beta": 109.97}, "sites": [["Li", "2a", 0, 0, 0], ["Li", "2d", 0, 0.5, 0.5], ["Li", "4g", 0, 0.3274, 0], ["Th", "4h", 0, 0.1661, 0.5], ["Te", "4i", 0.2534, 0, 0.7603], ["Te", "8j", 0.2507, 0.3341, 0.7562]], "relaxed_in": "r²SCAN+rVV10", "starting_structure": "a calculated one, made by putting other elements into a structure from the Materials Project or the Crystallography Open Database and relaxing it with the learned potential PET-OMat"}, "values": {"r²SCAN_gap_without_the_coupling_eV": 1.67, "r²SCAN_gap_with_the_coupling_eV": 1.53, "valence_top_at": "near k = (0.15, 0.02, −0.04)", "conduction_bottom_at": "zone-boundary point k = (0, 1, 0)", "valence_spin_splitting_meV": 0, "valence_spin_splitting_coefficient_α_eV_Å": 0, "conduction_spin_splitting_meV": 0, "conduction_spin_splitting_coefficient_α_eV_Å": 0}, "ground_state": {"method": "r²SCAN+rVV10", "program": "dft", "energy_above_hull_meV_per_atom": 12, "magnetic_order": "none"}, "notes_on_the_results": {"notes": ["Without the coupling, neither edge is a threefold level that lies clear of the other bands, so no split-off energy is given."]}, "run_times": {"this_property": ["r²SCAN single point, 2 runs (12 atoms): 8 s (3×3×3 k-mesh) and 27 s (5×5×5 k-mesh) on 4 vCPUs (Intel Xeon).", "r²SCAN single point with band energies (12 atoms, 3×3×3 k-mesh, bands at 78 k-points): 6 s on 16 vCPUs (AMD EPYC).", "r²SCAN single point with band energies (12 atoms, 3×3×3 k-mesh, bands at 32 k-points): 26 s on 4 vCPUs (Intel Xeon).", "r²SCAN+SOC single point with band energies (12 atoms, 3×3×3 k-mesh, with a search for the band edges over many further k-points): 8 s on 16 vCPUs (AMD EPYC).", "Together these used 7.8 vCPU-minutes."]}}